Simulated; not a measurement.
{"formula": "FeRh5Zn4", "space_group": "P4/mmm", "property": "magnetic moments under pressure", "method": {"name": "r²SCAN, from cells of slightly less and more volume with the shape and atoms relaxed, at 0 K", "program": "dft", "known_error": "In our tests of r²SCAN on three strongly magnetic metals, the net moment's fall with pressure was within 12% of the measured one in two of them, but three times too small in YFe₂, and in 29 crystals whose d ln m/d ln V was 1 or more, another meta-GGA found no magnetic order in half, and typically differed by a factor of two in the rest."}, "notes": ["The remaining notes are on the crystal's structure and ground state.", "r²SCAN puts the magnetic metals Cr, Fe and Co too low in energy beside many of their compounds, so one that has been made can seem unstable, most of all where that element is among its competing phases.", "r²SCAN can give a metal moments that are too large, or that the real one lacks, and can choose the wrong order."], "structure": {"cell": {"a": 2.994, "c": 14.848}, "sites": [["Fe", "1a", 0, 0, 0], ["Rh", "1d", 0.5, 0.5, 0.5], ["Rh", "2h", 0.5, 0.5, 0.0979], ["Rh", "2h", 0.5, 0.5, 0.2992], ["Zn", "2g", 0, 0, 0.2007], ["Zn", "2g", 0, 0, 0.4]], "relaxed_in": "r²SCAN", "starting_structure": "a calculated one from the Alexandria database"}, "values": {"log_moment_slope_with_log_volume": 0.37, "hydrostatic_bulk_modulus_GPa": 199}, "ground_state": {"method": "r²SCAN", "program": "dft", "energy_above_hull_meV_per_atom": 1, "magnetic_order": "ferromagnetic"}, "notes_on_the_results": {"notes": ["With 2% less and more volume (steps of 0.02 in ln V), and the shape and atoms relaxed, in the same magnetic order, the pressure changes by +4.18 and −3.78 GPa, which is a bulk modulus of 199 GPa. Each 1% of volume changes a by 0.32% and c by 0.35%.", "The integral of the spin density's size, which is 0.54 μB per atom, changes by −0.73% when squeezed and by +0.74% when stretched, so d ln m/d ln V is 0.37. The net moment changes by −0.012 and +0.011 μB per formula unit."]}, "run_times": {"this_property": ["r²SCAN relaxation in a fixed cell, 5 runs (10 atoms, 676 k-points, spin-polarised): from 15 s (1 step) to 36 s (3 steps) on 16 vCPUs (AMD EPYC), summing to 2.1 min."]}}